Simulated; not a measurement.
{"formula": "Hg2MoO4", "space_group": "C2/c", "property": "spin–orbit splittings at the band edges", "method": {"name": "r²SCAN with spin–orbit coupling", "program": "dft", "known_error": "In our tests on 11 semiconductors with no atom heavier than tellurium, r²SCAN's split-off energies were typically 5% under the measured ones (in Carrier and Wei, arXiv:cond-mat/0403409), while its gaps are usually too narrow, and its spin splittings have had only one test against measurement (Sakano et al., arXiv:1205.3005)."}, "notes": ["The bands, and so the gap, were made self-consistent with spin–orbit coupling, with no atom moved.", "The crystal has an inversion, which with time reversal keeps every level twofold, so no band's spins are split.", "Coordinates of k are in the reciprocal axes of the conventional cell.", "The remaining notes are on the crystal's structure and ground state.", "The gap in r²SCAN+rVV10 is typically 20 to 30% too narrow, by our tests."], "values": {"r²SCAN_gap_without_the_coupling_eV": 1.91, "r²SCAN_gap_with_the_coupling_eV": 1.9, "valence_top_at": "near k = (0.42, 0, −0.3)", "conduction_bottom_at": "near k = (0.69, 0, −0.42)", "valence_spin_splitting_meV": 0, "valence_spin_splitting_coefficient_α_eV_Å": 0, "conduction_spin_splitting_meV": 0, "conduction_spin_splitting_coefficient_α_eV_Å": 0}, "structure": {"cell": {"a": 8.694, "b": 11.555, "c": 4.885, "beta": 114.48}, "sites": [["Hg", "8f", 0.1403, 0.1075, 0.4822], ["Mo", "4e", 0, 0.6016, 0.25], ["O", "8f", 0.1345, 0.451, 0.1444], ["O", "8f", 0.1433, 0.305, 0.6983]], "relaxed_in": "r²SCAN+rVV10", "starting_structure": "a calculated one from the Materials Project"}, "ground_state": {"method": "r²SCAN+rVV10", "program": "dft", "energy_above_hull_meV_per_atom": 0, "magnetic_order": "none"}, "notes_on_the_results": {"notes": ["Without the coupling, neither edge is a threefold level that lies clear of the other bands, so no split-off energy is given."]}, "run_times": {"this_property": ["r²SCAN single point (14 atoms, 45 k-points): 12 s on 4 vCPUs (Intel Xeon).", "r²SCAN single point (14 atoms, 200 k-points): 9 s on 16 vCPUs (AMD EPYC).", "r²SCAN single point with band energies (14 atoms, 45 k-points, bands at 95 k-points): 9 s on 16 vCPUs (AMD EPYC).", "r²SCAN single point with band energies, 4 runs (14 atoms, 45 k-points): from 11 s (bands at 32 k-points) to 21 s (bands at 43 k-points) on 4 vCPUs, summing to 67 s.", "r²SCAN+SOC single point with band energies (14 atoms, 45 k-points, with a search for the band edges over many further k-points): 14 s on 16 vCPUs (AMD EPYC).", "Together these used 14 vCPU-minutes."]}}